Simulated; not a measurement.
{"film": "amorphous In–Ga oxide (In:Ga = 2:1)", "defect": "one added H", "method": "Plane-wave PAW DFT in VASP 6.6.1, with the potentials In_d, Ga_d_GW, Zn, O and H, at 450 eV, in a periodic amorphous cell of about 72 metal atoms, made self-consistent at the one k-point (¼, ¼, ¼). Each run begins with a rough one in PBEsol, which in a charged cell gives a BRMIX warning, as it starts from neutral atoms. Every run is a single point at a structure that r²SCAN relaxed in our DFT code, in a cell that a learned potential had quenched. A defect's structure is a minimum from a search about one site. It needn't be the lowest there, nor its charge the stable one. The cell has one defect for about 100 O, and a uniform background cancels any charge. Its O are matched to the perfect film's by the least movement, which also names any vacant site, and a distance from the defect is from the nearest of that site and its H. r²SCAN and LAK are meta-GGAs, and HSE06 is a screened hybrid. A quadrupole coupling, as NMR sees it, is C_Q = eQV_zz/h, where V_zz is the largest principal value in size of the electric field gradient at the nucleus, with the atoms at rest and no spin. η is that tensor's asymmetry, from 0 to 1, and near 1 the sign of C_Q means little. Q is 2.85783 for ²H, −25.58 for ¹⁷O, 772 for ¹¹⁵In, 107 for ⁷¹Ga and 122 for ⁶⁷Zn, in mb (Pyykkö, Mol. Phys. 116, 1328, 2018), the last good to 8%. The cores are frozen, so their polarisation is left out. The atoms described are any H, any hydroxyl's O, the nearest metal to any H on metal and, where electrons are trapped, the nearby metal or pair of metals whose spheres gain most s electrons in r²SCAN. Beside an H, those must also match the metals that hold the electrons in our DFT code. If that leaves no O or no metal, the most changed one is added, which is that within 4 Å whose 1s level the defect moves most, up or down. In, Ga and Zn count as bonded to O within 2.65, 2.35 and 2.5 Å, and to H within 2.45, 2.2 and 2.25, and H to O within 1.3.", "film's_making": "The film is modelled by 8 cubic, periodic and stoichiometric cells of 180 atoms, with no surface and no hydrogen of their own. A learned potential cooled each from a melt, at 10 K/ps from 1,900 to 700 K, at no pressure. r²SCAN relaxed the cells to zero pressure, though a cube keeps a shear stress of about 1 GPa, and aged them: it put a vacancy (neutral, and +2) or a proton at each O, or a hydride beside each metal atom, relaxed, undid that and relaxed again, and kept any form that was over 0.04 eV lower with no O–O or metal–metal bond. A wider search can still find lower ones. A sputtered or ALD film isn't made so, and its structure may differ.", "known_errors": "Against PySCF's r²SCAN with all electrons in 11 small molecules, the gradients at In, Ga and Zn were on average 10 to 12% too small with the usual potentials, and 2 to 4% with semicore ones, which free the next s and p shells. With either they were about 4% too small at O, and 3% too large at H. In four cells of amorphous InGaZnO₄, semicore potentials raised In's by 10%, Ga's by 9% and Zn's by 4%. No value here is corrected for that. In five defects' cells with the usual potentials, a cutoff of 600 eV or four k-points moved an element's in r²SCAN by under 1% on average. No larger cell was tried, and no second code has repeated a film.", "lab_check": "Against seven measured couplings of Zn, Ga and O in crystalline oxides and hydroxides, r²SCAN's median miss was 20%, which misses our bar of 15%, LAK's 20% and HSE06's 18%. r²SCAN's were 20 to 26% too small at three Ga, 43% at the one Zn, and up to 17% too large at three O. With semicore potentials, which we tried afterwards, its median miss was 18%. We found none at In or H, or in a film.", "series": "Quadrupole couplings: added H atoms in amorphous In–Ga oxide (In:Ga = 2:1)", "cell": {"name": "cell 7, site 147", "atoms_with_no_defect": "In48 Ga24 O108", "side_Å": 13.21, "film's_density_g/cm³": 6.44}, "charge": "−1", "hydrogen_is": "a hydroxyl", "atoms_within_4_Å_of_the_defect_or_described_below,_by_their_numbers_in_this_cell,_xyz_in_Å": "H 180: 0.00 0.00 0.00; O 155: -0.95 0.10 -0.15; O 147: 2.18 0.16 0.94; Ga 63: -1.72 -1.63 0.50; O 177: 1.58 -1.33 -1.47; In 6: 2.40 0.56 -1.10; O 99: -1.45 -0.87 2.22; In 44: -1.96 1.19 1.61; O 141: 0.63 1.12 -2.50; Ga 48: 1.45 1.58 1.85; O 143: -0.38 -2.90 0.43; In 42: -1.44 0.59 -2.55; O 175: -0.19 2.40 1.80; O 130: 1.77 2.55 -0.56; Ga 55: 0.18 -1.39 2.86; In 12: 1.81 -2.65 0.15; O 159: -1.15 -1.63 -2.61; O 120: 0.92 0.32 3.24; Ga 59: 0.61 -1.77 -3.00; Ga 54: 0.51 3.03 -1.89; O 116: 1.67 -2.30 2.25; O 91: -3.17 -1.67 -0.67; O 110: -2.67 2.91 0.57; In 15: -3.84 0.35 -1.19", "about_this_form": ["In r²SCAN this form's highest filled level lies over the conduction edge or within 0.3 eV of it, so in a larger cell the band may take its electrons.", "Its H is bonded as at charge +1, and metals nearby trap the two further electrons. Except in Ga-rich films with no In, such forms nearly always lie over their site's form at +1 in HSE06, even with the Fermi level at the conduction edge."], "nuclei": [{"nucleus": "²H of atom 180", "is": "a hydroxyl's H", "neighbours_(and_how_many_O_each_metal_has)": "nearest O at 0.970 and 2.38 Å; its O has Ga at 2.00 Å (5 O), In at 2.30 Å (6 O), In at 2.50 Å (5 O)", "C_Q_MHz": {"r²SCAN": 0.292, "LAK": 0.293, "HSE06": 0.294}, "η": {"r²SCAN": 0.03, "LAK": 0.04, "HSE06": 0.03}}, {"nucleus": "¹⁷O of atom 155", "is": "a hydroxyl's O", "neighbours_(and_how_many_O_each_metal_has)": "Ga at 2.00 Å (5 O), In at 2.30 Å (6 O), In at 2.50 Å (5 O); H at 0.970 Å", "from_the_defect_Å": 0.97, "in_the_perfect_film": "In at 2.07 Å (5 O), In at 2.12 Å (5 O), In at 2.39 Å (6 O), In at 2.46 Å (6 O)", "moved_from_there_Å": 1.82, "in_the_perfect_film_in_r²SCAN": {"C_Q_MHz": 2.0, "η": 0.85}, "C_Q_MHz": {"r²SCAN": -6.87, "LAK": -7.19, "HSE06": -6.88}, "η": {"r²SCAN": 0.27, "LAK": 0.27, "HSE06": 0.26}}, {"nucleus": "¹¹⁵In of atom 15", "is": "a metal with a share of the trapped electrons", "neighbours": "O at 2.19, 2.19, 2.20 and 2.23 Å; nearest metal In at 2.77 Å", "from_the_defect_Å": 4.04, "in_the_perfect_film": "O at 2.10, 2.12, 2.13, 2.13 and 2.17 Å; nearest metal Ga at 3.02 Å", "moved_from_there_Å": 0.43, "s_electrons_gained_in_r²SCAN": 0.14, "in_the_perfect_film_in_r²SCAN": {"C_Q_MHz": 220, "η": 0.3}, "C_Q_MHz": {"r²SCAN": 188, "LAK": 189, "HSE06": 199}, "η": {"r²SCAN": 0.63, "LAK": 0.77, "HSE06": 0.67}}, {"nucleus": "¹¹⁵In of atom 42", "is": "a metal with a share of the trapped electrons", "neighbours": "O at 2.14, 2.15, 2.24, 2.37 and 2.50 Å; nearest metal In at 2.77 Å", "from_the_defect_Å": 2.98, "in_the_perfect_film": "O at 2.04, 2.07, 2.07, 2.21 and 2.32 Å; nearest metal Ga at 3.11 Å", "moved_from_there_Å": 0.34, "s_electrons_gained_in_r²SCAN": 0.09, "in_the_perfect_film_in_r²SCAN": {"C_Q_MHz": 172, "η": 0.68}, "C_Q_MHz": {"r²SCAN": -217, "LAK": -234, "HSE06": -233}, "η": {"r²SCAN": 0.16, "LAK": 0.16, "HSE06": 0.17}}], "other_atoms_within_4_Å": {"columns": "the atom (and its neighbours), its distance from the defect in Å, C_Q in MHz in the perfect film in r²SCAN, the same here in r²SCAN, LAK and HSE06, and η here in r²SCAN", "rows": ["O 147 (In2Ga) 2.38 4.69 3.90 3.65 4.09 0.27", "Ga 63 (5 O, was 4 O) 2.42 27.4 19.3 19.5 20.0 0.94", "O 177 (In2Ga) 2.53 5.50 5.91 5.43 6.17 0.28", "In 6 (6 O) 2.70 268 294 291 308 0.33", "O 99 (InGa2) 2.79 5.68 4.38 4.12 4.53 0.90", "In 44 (6 O) 2.80 176 69 70 73 0.49", "O 141 (In3Ga) 2.81 1.95 2.24 2.14 2.29 0.30", "Ga 48 (4 O) 2.83 29.4 28.9 29.1 29.8 0.55", "O 143 (InGa2) 2.96 5.32 5.24 4.91 5.46 0.33", "O 175 (InGa2) 3.01 5.00 5.13 4.75 5.35 0.48", "O 130 (In2Ga) 3.16 3.40 3.44 3.20 3.62 0.10", "Ga 55 (4 O) 3.19 -15.4 -21.3 -21.4 -22.3 0.66", "In 12 (5 O) 3.21 -144 -116 -116 -120 0.92", "O 159 (In2Ga, was In2Ga2) 3.29 -2.09 6.25 5.79 6.46 0.31", "O 120 (Ga3) 3.38 5.41 5.36 5.05 5.54 0.35", "Ga 59 (4 O) 3.54 29.4 27.9 27.8 28.5 0.47", "Ga 54 (5 O) 3.61 14.7 13.5 13.6 14.0 0.93", "O 116 (In3Ga) 3.63 3.15 3.28 3.12 3.36 0.59", "O 91 (In2Ga2, was InGa2) 3.64 4.37 3.69 3.47 3.81 0.48", "O 110 (In3) 3.99 2.47 -3.44 -3.23 -3.63 0.84"]}, "run_times": ["r²SCAN ground state, with core levels and field gradients, in VASP, 2 runs (180 to 181 atoms): 675 to 745 s each on 16 vCPUs (AMD EPYC).", "LAK ground state, with core levels and field gradients, in VASP (181 atoms): 808 s on 16 vCPUs (Intel Xeon).", "HSE06 ground state, with core levels and field gradients, in VASP (181 atoms): 2,692 s on 16 vCPUs (Intel Xeon)."]}